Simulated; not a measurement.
{"formula": "Rb3Pr2AcTe6", "space_group": "C2/m", "property": "refractive index and optical absorption", "method": {"name": "r²SCAN+rVV10 by independent particles, moved to HSE06's gap, without excitons, local fields, phonons or spin–orbit coupling", "program": "our DFT code", "known_error": "We have no test with 4f electrons held in the core, and in our tests on 54 other crystals with direct gaps over 1.2 eV, it missed the refractive index measured below the gap by 3% on average."}, "notes": ["If p, d or f levels of Te form a band edge, spin–orbit coupling mixes them, which can brighten a weak or forbidden transition, though not one that parity forbids, and can shrink the spread between polarisations. The 4f electrons of Pr are held in the core, so every transition from or to them is missing, and the real crystal can absorb light below these onsets.", "The onsets share the error of HSE06's gap. In our tests on six semiconductors with 4f electrons in the core, HSE06's gap was narrower than the measured one, mostly an edge of absorption, by 0.35 eV on average and by up to 0.6.", "Coordinates of k are in the reciprocal axes of the conventional cell.", "The remaining notes are on the crystal's structure and ground state.", "Pr is calculated as trivalent, with its 4f electrons held in the core, so their moment and levels are left out. Its PAW file is pslibrary's, regenerated with an added f projector that was set by agreement with VASP.", "The gap in r²SCAN+rVV10 is typically 20 to 30% too narrow, by our tests.", "With spin–orbit coupling a gap in r²SCAN+rVV10 is usually too narrow, so it needn't be nearer the real one than the gap without.", "The ground state's values with spin–orbit coupling are our DFT code's without it, plus the changes that VASP finds in r²SCAN, since our DFT code can't add it with our PAW files that hold 4f electrons in the core."], "caution": "Some of these results are doubtful; see the notes after them.", "values": {"refractive_index_at_long_wavelengths": 2.42, "electronic_permittivity": 5.85, "refractive_index_at_589_nm": 2.7, "refractive_index_at_589_nm_by_polarisation": {"perpendicular to the ab plane": 2.53, "along b": 2.78, "along a": 2.78}, "birefringence_at_long_wavelengths": 0.144, "birefringence_at_589_nm": 0.253, "abbe_number": null, "onset_of_direct_absorption_at_1_per_μm_eV": 2.69, "onset_above_band_gap_eV": 0.56, "onset_of_direct_absorption_at_10_per_μm_eV": 2.84, "direct_absorption_at_589_nm_per_μm": 0, "efficiency_of_an_ideal_solar_cell_0.5_μm_thick_by_direct_absorption_percent": 6.9}, "structure": {"cell": {"a": 8.161, "b": 14.136, "c": 8.876, "beta": 107.86}, "sites": [["Rb", "2a", 0, 0, 0], ["Rb", "4g", 0, 0.3358, 0], ["Pr", "4h", 0, 0.167, 0.5], ["Ac", "2d", 0, 0.5, 0.5], ["Te", "4i", 0.2276, 0, 0.7113], ["Te", "8j", 0.2422, 0.3287, 0.7122]], "relaxed_in": "r²SCAN+rVV10", "starting_structure": "a calculated one from the Alexandria database"}, "ground_state": {"method": "r²SCAN+rVV10", "program": "our DFT code", "energy_above_hull_meV_per_atom": 3, "magnetic_order_without_4f_moments": "none"}, "notes_on_the_results": {"notes": ["Every transition is moved up by 0.40 eV, which makes the least direct gap 2.56 eV, as in HSE06. The band gap in HSE06 is 2.13 eV, and without phonons nothing is absorbed between the two.", "The transition across r²SCAN+rVV10's least direct gap, at a point near k = (0.04, 0.89, −0.04), is forbidden or nearly so: its Kane energy 2|p|²/m is under 0.01 eV. The first transition at that point whose mean Kane energy is 1 eV or more lies 0.22 eV higher.", "Some polarisation reaches 1 per μm at 2.69 eV, and at 2.80 eV all of them do, a spread of 0.11 eV. The first polarisation lies along a and the last perpendicular to the ab plane, 86° apart.", "Up to 10 eV, the mean ε₂, smoothed by 0.1 eV, has peaks of 9.6 at 3.2 eV and 8.8 at 5.4 eV.", "The mean index rises by 0.3709 from 656 to 486 nm, for an Abbe number of 4.6, which doesn't count, since the crystal absorbs at or near those wavelengths.", "Sunlight (AM1.5G) offers 11.9 mA/cm² above the band gap of 2.13 eV, of which a film 500 nm thick on a mirror, with no reflection at its front, absorbs 4.2 by direct transitions. With only the radiative loss of a perfect absorber with that gap, a film's efficiency would be 6.9%. With so indirect a gap a real film also absorbs with a phonon's help, as silicon does, and could be far more efficient.", "Spin–orbit coupling, which is left out, narrows the least direct gap by an estimated 0.13 eV, and may move the onsets by as much.", "The remaining notes are on the crystal's structure and ground state.", "The ground state's band edges weren't searched for again with spin–orbit coupling, so its gap with that may be too wide."]}, "run_times": {"this_property": ["Our DFT code, HSE06 single point with band energies (12 atoms, 3×3×3 k-mesh, bands at 7 k-points): 6.3 min on 32 vCPUs (Intel Xeon).", "Our DFT code, r²SCAN+rVV10 single point with independent-particle optics, 2 runs (12 atoms, 36 k-points): 1.9 min (1 k-point for the optics, 49 empty bands) and 21 min (104 empty bands, k·p interpolation between the k-points) on 4 vCPUs (Intel Xeon).", "Together these used 4.9 vCPU-hours."]}}